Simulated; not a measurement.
{"formula": "CrPaSe4", "space_group": "C2/c", "property": "electric field gradients and quadrupole couplings", "method": {"name": "r²SCAN", "program": "dft", "known_error": "In our tests on 74 crystals, none a known magnet or with a U, 83 quadrupole couplings lay typically 10% from the measured ones, but small ones can be far off, and in four salts with nearly degenerate d orbitals Fe's Mössbauer splittings were mostly 1.6 to 3 times too large."}, "notes": ["The gradients are for atoms at rest. Vzz is the tensor's principal value of largest size. A coupling is the size of eQVzz/h, for the isotope's tabulated quadrupole moment Q (Stone, IAEA, INDC(NDS)-0833, 2021). A site's number counts its element's sites in the structure's order.", "Spin–orbit coupling is left out, which can move the gradients at and beside Pa. In our tests it moved some heavy elements' by next to nothing, and Bi's in Bi₂Se₃ by over half.", "The gradients are those of the magnetic state, whose order, uneven filling of the orbitals or slight distortion can give a site a gradient or an asymmetry that the structure's symmetry forbids. Where it makes a site's atoms differ, the largest is given. An NQR line leaves out the hyperfine field of that order, which would split it.", "The remaining notes are on the crystal's structure and ground state.", "Few compounds of Pa have been made, so a missing competing phase is likelier than usual.", "r²SCAN can choose the wrong magnetic order, or give one to a crystal that really has none."], "caution": "The crystal's structure or ground state is in some doubt; see the notes after the results.", "structure": {"cell": {"a": 8.148, "b": 13.519, "c": 6.403, "beta": 127.12}, "sites": [["Cr", "4e", 0, 0.0741, 0.25], ["Pa", "4e", 0, 0.6358, 0.25], ["Se", "8f", 0.1456, 0.2137, 0.1468], ["Se", "8f", 0.2505, 0.036, 0.7354]], "relaxed_in": "r²SCAN", "starting_structure": "a calculated one from the Alexandria database"}, "values": {"sites": {"Cr": {"Vzz_1e21_V_per_m2": -0.9, "asymmetry": 0.23, "Vzz_axis": "along b", "isotope": "53Cr", "quadrupole_coupling_size_MHz": 3.25, "highest_NQR_line_MHz": 1.64}, "Pa": {"Vzz_1e21_V_per_m2": null}, "Se1": {"Vzz_1e21_V_per_m2": 8.86, "asymmetry": 0.31}, "Se2": {"Vzz_1e21_V_per_m2": -5.34, "asymmetry": 0.33}}}, "ground_state": {"method": "r²SCAN", "program": "dft", "energy_above_hull_meV_per_atom": 44, "magnetic_order": "ferromagnetic"}, "notes_on_the_results": {"notes": ["In 10²¹ V/m², Vzz comes out as −22.0 (asymmetry 0.66) at Pa. That isn't given as a value, since the f shell may be partly filled, and this calculation can't be relied on for which of its orbitals are filled.", "By Löwdin's projections, Cr's d orbitals hold 4.74 electrons, and dxy + dx²−y² − (dxz + dyz)/2 − dz² is −0.06, with z along the axis of Vzz. These counts move charge from anions to cations, so they compare only between sites with like neighbours, and to about 0.03 electron. A positive imbalance makes Vzz more positive, but uneven p orbitals, which aren't counted, often outweigh it.", "The remaining notes are on the crystal's structure and ground state.", "The gap depends on the magnetic order: on the k-points of the final runs in r²SCAN, an order with opposed spins at +6.1 meV per Cr has a gap about 0.3 eV wider than the given order's.", "Without a U, the gap in r²SCAN of a compound with moments on an open d shell can be several times too narrow."]}, "run_times": {"this_property": ["r²SCAN single point with electric field gradients (12 atoms, 192 k-points, spin-polarised): 44 s on 16 vCPUs (Intel Xeon).", "r²SCAN single point (12 atoms, 192 k-points, spin-polarised): 94 s on 16 vCPUs (Intel Xeon).", "Together these used 37 vCPU-minutes."]}}